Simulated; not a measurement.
{"formula": "Ca2Pd5Al2Sn", "space_group": "P4/mbm", "property": "optical response and colour of a metal", "method": {"name": "r²SCAN", "program": "dft", "known_error": "In our tests on 21 metals, its reflectance near 633 nm missed the measured one by 4 percentage points in the median, but by 19 to 28 in copper, TiN and AuAl₂, and in an earlier test by 38 in VN."}, "notes": ["The spectrum is that of independent particles, without local fields or spin–orbit coupling. The free electrons' damping isn't calculated, but taken as 0.1 eV. The transitions between bands are smeared by 0.1 eV, and their lifetimes, which would smooth peaks and dips, are left out.", "A reflectance is a flat surface's at normal incidence, and the colour is that of its mirror reflection in daylight. They and ε are means over polarisations. The film is free-standing and has that mean ε, and the sunlight is AM1.5G. The sphere is far smaller than the wavelength, and a value for a range is a mean over photon energy.", "The lowest plasmon is taken as the first energy at which ε₁ rises through zero with an ε₂ under 2, or under 5 if that zero is sharp. The strongest peak of energy loss can lie far higher. Over 8 eV ε₁ often grazes zero, so the plasmon can be many eV wide, and another zero could have counted. Its energy hasn't been tested against measurement."], "structure": {"cell": {"a": 10.191, "c": 3.521}, "sites": [["Ca", "4g", 0.178, 0.678, 0], ["Pd", "2c", 0, 0.5, 0.5], ["Pd", "8j", 0.0617, 0.2115, 0.5], ["Al", "4g", 0.3801, 0.8801, 0], ["Sn", "2a", 0, 0, 0]], "relaxed_in": "r²SCAN", "starting_structure": "a calculated one from the Alexandria database"}, "values": {"unscreened_plasma_energy_of_free_electrons_eV": 4.2, "least_unscreened_plasma_energy_over_polarisations_eV": 3.65, "polarisation_of_plasmon_and_onset": "along c", "lowest_plasmon_eV": 10.32, "interband_onset_eV": null, "reflectance_percent": {"450 nm": 49, "550 nm": 57, "633 nm": 63, "650 nm": 65}, "permittivity_at_633_nm": {"ε1": -8.9, "ε2": 13}, "interband_ε2": {"0.5 eV": 64, "0.75 eV": 55, "1 eV": 37, "1.25 eV": 26, "1.5 eV": 20, "2 eV": 12, "3 eV": 7.4, "5 eV": 6.2}, "plasmonic_quality_−ε1/ε2_at_633_nm": 0.71, "colour_CIELAB": {"L*": 80, "a*": 2, "b*": 8, "C*": 8}, "sunlight_absorbed_by_an_opaque_piece_percent": 36, "daylight_through_a_10_nm_film_percent": 36, "width_of_hyperbolic_range_eV": 0.0, "absorption_of_a_small_sphere_in_water_um2_per_um3": {"400 to 700 nm": 26, "700 to 1350 nm": 5.1}, "mean_interband_ε2_from_800_to_2500_nm": 39}, "ground_state": {"method": "r²SCAN", "program": "dft", "energy_above_hull_meV_per_atom": 103, "magnetic_order": "none"}, "notes_on_the_results": {"notes": ["The free electrons' plasma energy is 4.20 eV (3.7 across c and 5.1 along c). The plasmon is given for light polarised along c, where the crystal conducts best. That polarisation's ε₁ first rises through zero at 3.89 eV, but with an ε₂ of 4.5 that is too damped to count as a plasmon. With such a loss a zero counts only if its width is under a fifth of its energy, and this one's width is 1.30 eV. The lowest zero that is sharp, or has little loss, is the plasmon at 10.32 eV.", "Up to 8 eV, the mean ε₂ of the transitions between bands has a local peak of 7.0 at 4.6 eV. For light polarised along c, the ε₂ of the transitions between bands is already over 1 at 0.3 eV, the lowest energy that is looked at, so no onset is given. A clear window, in which it stays under 1 just above the plasmon, is looked for only where the plasmon lies under 5 eV.", "At 633 nm, depending on the polarisation, it reflects 60% across c and 69% along c, a contrast of 9 points.", "The absorption of a small sphere of it in water has no strong, clear peak between 0.5 and 5 eV, but rises to 70 μm² per μm³ by 5 eV. The sphere's plasmon needs ε₁ near −3.5 and a small ε₂.", "From 5.59 eV to 5.96 eV, ε₁ is negative for one polarisation and positive for another, and that is the widest of several such stretches. But to count as hyperbolic it has to be larger in size than ε₂ in both, and no such range is 0.05 eV wide. Within that stretch it comes nearest at 5.80 eV, where ε is 0.24 + 5.2i across c and −0.55 + 6.2i along c."]}, "run_times": {"this_property": ["r²SCAN single point with independent-particle optics (20 atoms, 162 k-points, 311 bands, k·p interpolation between the k-points): 9.5 min on 4 vCPUs (Intel Xeon)."]}}